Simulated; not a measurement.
{"pair": "O–Ge", "atomic_numbers": [8, 32], "series": ["Short-range repulsion between O and another atom", "Short-range repulsion between Ge and another atom"], "about": "The energy of two neutral atoms as they're pushed together, over that of the separate atoms in the same method. It sets how an ion scatters and slows in plasma etching, sputtering and implantation. Each value is that of the lowest electronic state found with the nuclei at rest. A real collision can be too fast to stay in that state, and can eject electrons, and in a solid the neighbours change the last few eV.", "method": "All-electron calculations in PySCF, spin-unrestricted, with scalar relativity (spin-free X2C), Gaussian nuclei, density fitting and no spin–orbit coupling. The basis is Dyall's uncontracted all-electron triple-zeta one, to which we added even-tempered diffuse functions, and d and f functions in its gaps. It has no counterpoise correction. Of the functionals, r²SCAN is the main one, and only ωB97M-V has a term for dispersion.", "search": "At each distance r²SCAN searched the spins and the numbers of filled σ, π, δ and φ orbitals, in the like double-zeta basis, with real orbitals and the symmetry C2v. It moved one electron at a time, tried the neighbouring distances' configurations and orbitals, and tried opposite spins on the two atoms. The other methods ranked up to twelve of its configurations within 2 eV of its lowest, in that basis. Its own lowest few and each of theirs were then run in the triple-zeta basis, where each method gives its lowest. They all start from r²SCAN's orbitals, so they can miss a state that it puts higher or lacks, as where Hartree–Fock would part the two spins further, or slide into another of the same symmetry. No solution's stability was tested, so one may be a saddle point, and too high. For each free atom, up to eight within 2 eV were run in every method. A d-block atom was also run from every high-spin filling of its s and d orbitals, and of their hybrids. Under about 100 eV, Hartree–Fock then made a like search of its own for the pair, and gives the lower of its two results. MP2 and CCSD(T) weren't run on that search's states.", "correlated_methods": "CCSD(T) is unrestricted MP2 in the triple-zeta basis, plus the difference between CCSD(T) and MP2 in the double-zeta one, without its highest empty orbitals. For the pair it's the lowest over the configurations that are lowest in r²SCAN, ωB97M-V or MP2. A run with an amplitude over 0.6 has broken down, and isn't counted, for the pair or for an atom. CCSD(T) also needs the same Hartree–Fock determinant in both bases. So under 100 eV it isn't given where a jump in the difference between their MP2 correlation energies suggests otherwise, as at about 0.2% of points. MP2 and CCSD(T) correlate the outer 30 of the 40 electrons, and are given only at distances where a gap still lies between those and the rest. In MP2 tests of four heavy pairs that freeze shallow shells, that raised the repulsion by up to 4% at 20 to 110 eV, and by up to 16% at a few eV.", "formulas": "ZBL, Kr–C and Molière aren't calculations of this pair. They're the general screened Coulomb formulas that simulators of sputtering and implantation use, with the last two on Firsov's screening length, as in SDTrimSP's manual (Mutzke et al., report IPP 2019-02).", "numerical_checks": "A sample of 89 pairs was searched again, about twice as widely. Atoms with open d shells are the hardest to search, and there is one such atom in 39 of those pairs, and two in 14. Of the sample's 1845 distances, the second search was over 0.05 eV lower at 5 (at worst by 0.08 eV, for Mg–La at 2.2 Å, or 4% of its energy of 2.11 eV), and the first at 4 (at worst by 0.12 eV, for Br–Zr at 2 Å, or 7.1% of its energy of -1.67 eV). At 24 test geometries of 12 pairs, a much finer grid, exact integrals on the same density, and dropping fewer nearly dependent functions each moved r²SCAN's repulsion by at most 0.004 eV, and at most 0.7%.", "lab_check": "This sort of pair hasn't been checked against measurements, which we have only for pairs of noble gases. Pairs of noble gases missed our check against 26 curves of 14 pairs, which were fitted to the scattering of fast beams between 1954 and 1974, and mostly come from one review (Leonas, Sov. Phys. Usp. 15, 266 (1973)). At the middles of those curves, from 0.4 to 78 eV, r²SCAN's closest approach is off by a mean 5.4% (the mark was 5%, the signed mean is +3.7% and the worst 13%), CCSD(T)'s by 5.4% and the ZBL formula's by 9.7%. In its changes between pairs, of a mean 0.61 Å, r²SCAN is off by 21% (the mark was a third), with the right sign in 219 of the 222 over 0.1 Å.", "free_atoms_in_r²SCAN": {"O": {"spin": 2, "highest_filled_level_eV": -7.9}, "Ge": {"spin": 2, "highest_filled_level_eV": -4.69}}, "energies_eV": [{"distance_Å": 0.15, "r²SCAN": 8665.6, "LDA": 8656.7, "PBE0": 8664.6, "ωB97M-V": 8667.1, "Hartree–Fock": 8668.1, "MP2": 8666.6, "CCSD(T)": 8666.2, "ZBL": 8772.0, "Kr–C": 8866.8, "Molière": 8502.3}, {"distance_Å": 0.2, "r²SCAN": 4935.2, "LDA": 4927.4, "PBE0": 4934.3, "ωB97M-V": 4936.4, "Hartree–Fock": 4936.6, "MP2": 4935.1, "CCSD(T)": 4934.6, "ZBL": 5074.3, "Kr–C": 5171.7, "Molière": 4989.9}, {"distance_Å": 0.25, "r²SCAN": 3122.8, "LDA": 3115.2, "PBE0": 3122.1, "ωB97M-V": 3124.2, "Hartree–Fock": 3124.9, "MP2": 3123.1, "CCSD(T)": 3122.7, "ZBL": 3186.0, "Kr–C": 3288.5, "Molière": 3216.5}, {"distance_Å": 0.3, "r²SCAN": 2112.8, "LDA": 2105.1, "PBE0": 2112.9, "ωB97M-V": 2114.5, "Hartree–Fock": 2120.2, "MP2": 2114.8, "CCSD(T)": 2115.2, "ZBL": 2113.3, "Kr–C": 2211.2, "Molière": 2210.4}, {"distance_Å": 0.35, "r²SCAN": 1431.1, "LDA": 1425.0, "PBE0": 1430.8, "ωB97M-V": 1432.2, "Hartree–Fock": 1435.0, "MP2": 1431.8, "CCSD(T)": 1431.9, "ZBL": 1459.7, "Kr–C": 1546.4, "Molière": 1590.1}, {"distance_Å": 0.4, "r²SCAN": 988.3, "LDA": 983.2, "PBE0": 988.1, "ωB97M-V": 989.1, "Hartree–Fock": 991.5, "MP2": 988.4, "CCSD(T)": 988.6, "ZBL": 1040.5, "Kr–C": 1113.8, "Molière": 1182.7}, {"distance_Å": 0.45, "r²SCAN": 700.3, "LDA": 695.7, "PBE0": 700.2, "ωB97M-V": 701.0, "Hartree–Fock": 703.5, "MP2": 700.2, "CCSD(T)": 700.6, "ZBL": 760.9, "Kr–C": 821.1, "Molière": 901.9}, {"distance_Å": 0.5, "r²SCAN": 508.8, "LDA": 504.7, "PBE0": 508.9, "ωB97M-V": 509.5, "Hartree–Fock": 511.9, "MP2": 508.8, "CCSD(T)": 509.2, "ZBL": 568.3, "Kr–C": 616.9, "Molière": 700.8}, {"distance_Å": 0.6, "r²SCAN": 284.8, "LDA": 281.5, "PBE0": 285.0, "ωB97M-V": 285.7, "Hartree–Fock": 288.0, "MP2": 285.3, "CCSD(T)": 285.7, "ZBL": 333.4, "Kr–C": 364.7, "Molière": 440.5}, {"distance_Å": 0.7, "r²SCAN": 169.3, "LDA": 166.4, "PBE0": 169.5, "ωB97M-V": 170.1, "Hartree–Fock": 172.5, "MP2": 169.8, "CCSD(T)": 170.1, "ZBL": 205.9, "Kr–C": 226.3, "Molière": 287.2}, {"distance_Å": 0.8, "r²SCAN": 102.6, "LDA": 99.46, "PBE0": 102.7, "ωB97M-V": 103.0, "Hartree–Fock": 106.6, "MP2": 102.3, "CCSD(T)": 103.2, "ZBL": 132.1, "Kr–C": 145.8, "Molière": 191.9}, {"distance_Å": 0.9, "r²SCAN": 58.67, "LDA": 55.91, "PBE0": 58.83, "ωB97M-V": 58.95, "Hartree–Fock": 62.99, "MP2": 58.15, "CCSD(T)": 59.08, "ZBL": 87.29, "Kr–C": 96.77, "Molière": 130.5}, {"distance_Å": 1.0, "r²SCAN": 30.78, "LDA": 28.4, "PBE0": 30.97, "ωB97M-V": 30.98, "Hartree–Fock": 34.66, "MP2": 30.28, "CCSD(T)": 31.08, "ZBL": 59.06, "Kr–C": 65.75, "Molière": 89.94}, {"distance_Å": 1.1, "r²SCAN": 13.74, "LDA": 11.65, "PBE0": 13.95, "ωB97M-V": 13.88, "Hartree–Fock": 17.3, "MP2": 13.28, "CCSD(T)": 13.97, "ZBL": 40.76, "Kr–C": 45.51, "Molière": 62.63}, {"distance_Å": 1.2, "r²SCAN": 3.691, "LDA": 1.804, "PBE0": 3.907, "ωB97M-V": 3.786, "Hartree–Fock": 7.084, "MP2": 3.254, "CCSD(T)": 3.869, "ZBL": 28.6, "Kr–C": 31.98, "Molière": 43.98}, {"distance_Å": 1.3, "r²SCAN": -2.003, "LDA": -3.76, "PBE0": -1.773, "ωB97M-V": -1.927, "Hartree–Fock": 1.356, "MP2": -2.43, "CCSD(T)": -1.857, "ZBL": 20.37, "Kr–C": 22.74, "Molière": 31.1}, {"distance_Å": 1.4, "r²SCAN": -5.028, "LDA": -6.705, "PBE0": -4.78, "ωB97M-V": -4.952, "Hartree–Fock": -1.607, "MP2": -5.463, "CCSD(T)": -4.905, "ZBL": 14.71, "Kr–C": 16.32, "Molière": 22.12}], "closest_approach": {"about": "The turning point of a head-on collision with that energy in the centre-of-mass frame, by interpolating each method's energies.", "values": [{"energy_eV": 1, "distance_Å": {"r²SCAN": 1.24, "LDA": 1.211, "PBE0": 1.244, "ωB97M-V": 1.241, "Hartree–Fock": 1.309, "MP2": 1.233, "CCSD(T)": 1.243, "ZBL": 2.393, "Kr–C": 2.316, "Molière": 2.366}, "formulas'_errors_in_%_of_r²SCAN's_distance": {"ZBL": 93.0, "Kr–C": 86.8, "Molière": 90.8}, "of_the_methods_but_Hartree–Fock": {"spread_in_%_of_r²SCAN's_distance": 2.6, "against_ZBL": "all stop the atoms closer together"}}, {"energy_eV": 3, "distance_Å": {"r²SCAN": 1.209, "LDA": 1.184, "PBE0": 1.213, "ωB97M-V": 1.211, "Hartree–Fock": 1.265, "MP2": 1.203, "CCSD(T)": 1.212, "ZBL": 1.949, "Kr–C": 1.944, "Molière": 2.014}, "formulas'_errors_in_%_of_r²SCAN's_distance": {"ZBL": 61.2, "Kr–C": 60.7, "Molière": 66.5}, "of_the_methods_but_Hartree–Fock": {"spread_in_%_of_r²SCAN's_distance": 2.3, "against_ZBL": "all stop the atoms closer together"}}, {"energy_eV": 10, "distance_Å": {"r²SCAN": 1.131, "LDA": 1.113, "PBE0": 1.133, "ωB97M-V": 1.132, "Hartree–Fock": 1.165, "MP2": 1.127, "CCSD(T)": 1.133, "ZBL": 1.524, "Kr–C": 1.552, "Molière": 1.639}, "formulas'_errors_in_%_of_r²SCAN's_distance": {"ZBL": 34.7, "Kr–C": 37.2, "Molière": 44.9}, "of_the_methods_but_Hartree–Fock": {"spread_in_%_of_r²SCAN's_distance": 1.7, "against_ZBL": "all stop the atoms closer together"}}, {"energy_eV": 30, "distance_Å": {"r²SCAN": 1.004, "LDA": 0.993, "PBE0": 1.005, "ωB97M-V": 1.005, "Hartree–Fock": 1.022, "MP2": 1.001, "CCSD(T)": 1.005, "ZBL": 1.186, "Kr–C": 1.218, "Molière": 1.31}, "formulas'_errors_in_%_of_r²SCAN's_distance": {"ZBL": 18.2, "Kr–C": 21.4, "Molière": 30.6}, "of_the_methods_but_Hartree–Fock": {"spread_in_%_of_r²SCAN's_distance": 1.2, "against_ZBL": "all stop the atoms closer together"}}, {"energy_eV": 100, "distance_Å": {"r²SCAN": 0.805, "LDA": 0.799, "PBE0": 0.805, "ωB97M-V": 0.806, "Hartree–Fock": 0.813, "MP2": 0.804, "CCSD(T)": 0.806, "ZBL": 0.866, "Kr–C": 0.892, "Molière": 0.971}, "formulas'_errors_in_%_of_r²SCAN's_distance": {"ZBL": 7.6, "Kr–C": 10.8, "Molière": 20.7}, "of_the_methods_but_Hartree–Fock": {"spread_in_%_of_r²SCAN's_distance": 0.9, "against_ZBL": "all stop the atoms closer together"}}, {"energy_eV": 300, "distance_Å": {"r²SCAN": 0.591, "LDA": 0.588, "PBE0": 0.591, "ωB97M-V": 0.591, "Hartree–Fock": 0.592, "MP2": 0.591, "CCSD(T)": 0.591, "ZBL": 0.621, "Kr–C": 0.64, "Molière": 0.69}, "formulas'_errors_in_%_of_r²SCAN's_distance": {"ZBL": 5.2, "Kr–C": 8.4, "Molière": 16.8}, "of_the_methods_but_Hartree–Fock": {"spread_in_%_of_r²SCAN's_distance": 0.4, "against_ZBL": "all stop the atoms closer together"}}, {"energy_eV": 1000, "distance_Å": {"r²SCAN": 0.3984, "LDA": 0.3976, "PBE0": 0.3983, "ωB97M-V": 0.3985, "Hartree–Fock": 0.3988, "MP2": 0.3984, "CCSD(T)": 0.3984, "ZBL": 0.4061, "Kr–C": 0.4173, "Molière": 0.4305}, "formulas'_errors_in_%_of_r²SCAN's_distance": {"ZBL": 2.0, "Kr–C": 4.8, "Molière": 8.1}, "of_the_methods_but_Hartree–Fock": {"spread_in_%_of_r²SCAN's_distance": 0.2, "against_ZBL": "all stop the atoms closer together"}}, {"energy_eV": 3000, "distance_Å": {"r²SCAN": 0.2548, "LDA": 0.2545, "PBE0": 0.2548, "ωB97M-V": 0.2549, "Hartree–Fock": 0.255, "MP2": 0.2549, "CCSD(T)": 0.2549, "ZBL": 0.257, "Kr–C": 0.2611, "Molière": 0.2588}, "formulas'_errors_in_%_of_r²SCAN's_distance": {"ZBL": 0.8, "Kr–C": 2.4, "Molière": 1.5}, "of_the_methods_but_Hartree–Fock": {"spread_in_%_of_r²SCAN's_distance": 0.1, "against_ZBL": "all stop the atoms closer together"}}]}, "momentum_transfer_cross_section": {"about": "The classical scattering integral of 1 − cos θ over the impact area, at that energy in the centre-of-mass frame, by our own quadrature. A calculated curve counts only where it's positive, so the pair's attraction is left out. The nuclear stopping is the energy that the moving atom loses to one at rest, integrated over the impact area, and so is that area times half its loss in a head-on collision. It's for the elements' mean masses, and leaves out electronic stopping.", "values": [{"energy_eV": 100, "area_Å²": {"r²SCAN": 2.41, "LDA": 2.37, "PBE0": 2.41, "ωB97M-V": 2.41, "Hartree–Fock": 2.46, "MP2": 2.4, "CCSD(T)": 2.41, "ZBL": 2.89, "Kr–C": 3.06, "Molière": 3.61}, "formulas'_errors_in_%_of_r²SCAN's_area": {"ZBL": 19.8, "Kr–C": 27.1, "Molière": 50.0}, "nuclear_stopping": {"O on Ge": {"energy_in_the_laboratory_eV": 122, "eV_Å²": {"r²SCAN": 86.9, "ZBL": 104.0}}, "Ge on O": {"energy_in_the_laboratory_eV": 554, "eV_Å²": {"r²SCAN": 395.0, "ZBL": 473.0}}}}, {"energy_eV": 300, "area_Å²": {"r²SCAN": 1.4, "LDA": 1.39, "PBE0": 1.4, "ωB97M-V": 1.4, "Hartree–Fock": 1.41, "MP2": 1.4, "CCSD(T)": 1.4, "ZBL": 1.54, "Kr–C": 1.64, "Molière": 1.94}, "formulas'_errors_in_%_of_r²SCAN's_area": {"ZBL": 10.3, "Kr–C": 17.1, "Molière": 38.3}, "nuclear_stopping": {"O on Ge": {"energy_in_the_laboratory_eV": 366, "eV_Å²": {"r²SCAN": 152.0, "ZBL": 167.0}}, "Ge on O": {"energy_in_the_laboratory_eV": 1662, "eV_Å²": {"r²SCAN": 688.0, "ZBL": 759.0}}}}, {"energy_eV": 1000, "area_Å²": {"r²SCAN": 0.657, "LDA": 0.654, "PBE0": 0.657, "ωB97M-V": 0.658, "Hartree–Fock": 0.659, "MP2": 0.658, "CCSD(T)": 0.658, "ZBL": 0.697, "Kr–C": 0.739, "Molière": 0.823}, "formulas'_errors_in_%_of_r²SCAN's_area": {"ZBL": 6.1, "Kr–C": 12.4, "Molière": 25.2}, "nuclear_stopping": {"O on Ge": {"energy_in_the_laboratory_eV": 1220, "eV_Å²": {"r²SCAN": 237.0, "ZBL": 252.0}}, "Ge on O": {"energy_in_the_laboratory_eV": 5540, "eV_Å²": {"r²SCAN": 1080.0, "ZBL": 1140.0}}}}, {"energy_eV": 3000, "area_Å²": {"r²SCAN": 0.296, "LDA": 0.295, "PBE0": 0.296, "ωB97M-V": 0.296, "Hartree–Fock": 0.296, "MP2": 0.296, "CCSD(T)": 0.296, "ZBL": 0.299, "Kr–C": 0.313, "Molière": 0.321}, "formulas'_errors_in_%_of_r²SCAN's_area": {"ZBL": 1.1, "Kr–C": 5.7, "Molière": 8.3}, "nuclear_stopping": {"O on Ge": {"energy_in_the_laboratory_eV": 3661, "eV_Å²": {"r²SCAN": 321.0, "ZBL": 324.0}}, "Ge on O": {"energy_in_the_laboratory_eV": 16619, "eV_Å²": {"r²SCAN": 1460.0, "ZBL": 1470.0}}}}]}, "electronic_states": {"about": "In r²SCAN. The screening is the energy as a share of the bare nuclei's repulsion. The spin is the excess of electrons with one spin over those with the other, or 2S. Where S² is well over S(S + 1), the determinant mixes several spin states, and its spin needn't be the true ground state's. Other methods' spins are given where their lowest configuration's differs. A dipole is positive if the second atom's end is. The next configuration's energy is over the lowest's, and is given only where one that was run lies within 1 eV. It has to differ in its numbers of σ, π, δ or φ electrons, or of doubly filled orbitals.", "values": [{"distance_Å": 0.15, "screening": 0.353, "electrons": "18 σ, 18 π, 4 δ", "spin": 2, "S²": 2.0, "highest_filled_level_eV": -2.0, "dipole_D": -4.58, "next_configuration_eV": 0.51, "starts_tried": 14}, {"distance_Å": 0.2, "screening": 0.268, "electrons": "18 σ, 18 π, 4 δ", "spin": 2, "S²": 2.0, "highest_filled_level_eV": -2.45, "dipole_D": -3.81, "next_configuration_eV": 0.98, "starts_tried": 16}, {"distance_Å": 0.25, "screening": 0.212, "electrons": "18 σ, 18 π, 4 δ", "spin": 2, "S²": 2.0, "highest_filled_level_eV": -2.74, "dipole_D": -2.94, "starts_tried": 16}, {"distance_Å": 0.3, "screening": 0.172, "electrons": "20 σ, 16 π, 4 δ", "spin": 0, "S²": 0.0, "highest_filled_level_eV": -1.96, "dipole_D": -0.72, "next_configuration_eV": 0.92, "starts_tried": 13}, {"distance_Å": 0.35, "screening": 0.136, "electrons": "20 σ, 16 π, 4 δ", "spin": 0, "S²": 0.0, "highest_filled_level_eV": -3.48, "dipole_D": 2.32, "starts_tried": 9}, {"distance_Å": 0.4, "screening": 0.107, "electrons": "20 σ, 16 π, 4 δ", "spin": 0, "S²": 0.0, "highest_filled_level_eV": -3.29, "dipole_D": 3.05, "starts_tried": 8}, {"distance_Å": 0.45, "screening": 0.0855, "electrons": "20 σ, 16 π, 4 δ", "spin": 0, "S²": 0.0, "highest_filled_level_eV": -3.08, "dipole_D": 3.53, "next_configuration_eV": 0.8, "starts_tried": 9}, {"distance_Å": 0.5, "screening": 0.069, "electrons": "19 σ, 17 π, 4 δ", "spin": 2, "S²": 2.0, "highest_filled_level_eV": -2.69, "dipole_D": 1.13, "spin_in_other_methods": {"LDA": 0, "PBE0": 0, "ωB97M-V": 0, "MP2": 0, "CCSD(T)": 0}, "next_configuration_eV": 0.13, "starts_tried": 16}, {"distance_Å": 0.6, "screening": 0.0464, "electrons": "18 σ, 18 π, 4 δ", "spin": 2, "S²": 2.0, "highest_filled_level_eV": -2.61, "dipole_D": -3.87, "next_configuration_eV": 0.59, "starts_tried": 14}, {"distance_Å": 0.7, "screening": 0.0321, "electrons": "18 σ, 18 π, 4 δ", "spin": 2, "S²": 2.01, "highest_filled_level_eV": -2.86, "dipole_D": -3.36, "next_configuration_eV": 0.63, "starts_tried": 12}, {"distance_Å": 0.8, "screening": 0.0223, "electrons": "20 σ, 16 π, 4 δ", "spin": 0, "S²": 0.0, "highest_filled_level_eV": -2.62, "dipole_D": -2.19, "spin_in_other_methods": {"Hartree–Fock": 2}, "next_configuration_eV": 0.03, "starts_tried": 11}, {"distance_Å": 0.9, "screening": 0.0143, "electrons": "20 σ, 16 π, 4 δ", "spin": 0, "S²": 0.0, "highest_filled_level_eV": -3.83, "dipole_D": -0.96, "starts_tried": 8}, {"distance_Å": 1.0, "screening": 0.00835, "electrons": "20 σ, 16 π, 4 δ", "spin": 0, "S²": 0.0, "highest_filled_level_eV": -5.15, "dipole_D": -0.04, "starts_tried": 5}, {"distance_Å": 1.1, "screening": 0.0041, "electrons": "20 σ, 16 π, 4 δ", "spin": 0, "S²": 0.0, "highest_filled_level_eV": -6.11, "dipole_D": 0.63, "starts_tried": 5}, {"distance_Å": 1.2, "screening": 0.0012, "electrons": "20 σ, 16 π, 4 δ", "spin": 0, "S²": 0.0, "highest_filled_level_eV": -6.72, "dipole_D": 1.2, "starts_tried": 9}, {"distance_Å": 1.3, "screening": -0.000706, "electrons": "20 σ, 16 π, 4 δ", "spin": 0, "S²": 0.0, "highest_filled_level_eV": -7.1, "dipole_D": 1.72, "starts_tried": 12}, {"distance_Å": 1.4, "screening": -0.00191, "electrons": "20 σ, 16 π, 4 δ", "spin": 0, "S²": 0.0, "highest_filled_level_eV": -7.34, "dipole_D": 2.21, "starts_tried": 12}]}, "convergence_with_the_basis": [{"distance_Å": 0.25, "r²SCAN_eV": {"double_zeta": 3150.7, "triple_zeta": 3122.8, "quadruple_zeta": 3121.4}, "triple_over_quadruple_in_%": 0.0}, {"distance_Å": 0.6, "r²SCAN_eV": {"double_zeta": 288.9, "triple_zeta": 284.8, "quadruple_zeta": 284.5}, "triple_over_quadruple_in_%": 0.1}, {"distance_Å": 1.0, "r²SCAN_eV": {"double_zeta": 31.12, "triple_zeta": 30.78, "quadruple_zeta": 30.73}, "triple_over_quadruple_in_%": 0.2}, {"distance_Å": 1.2, "r²SCAN_eV": {"double_zeta": 3.804, "triple_zeta": 3.691, "quadruple_zeta": 3.677}, "triple_over_quadruple_in_%": 0.4}], "against_VASP": {"about": "How close VASP's PAW files can come. These are other runs than those above: r²SCAN without spin and with Fermi smearing of 0.3 eV, for the pair and its atoms, so that both codes treat spin and occupations alike. The values are free energies. VASP had its PBE-made files, a cubic box of 11 Å and the stated cutoff. Its error is against PySCF with all electrons, and includes those of its frozen cores, its overlapping spheres, its cutoff and its box, and that of PySCF's basis. The box's reached 3.5% in tests with Cs, at 3 eV. VASP's error is given as a percentage only where the all-electron repulsion is over 3 eV. A null is a run that didn't converge or finish, as VASP's may not where its spheres overlap far.", "values": [{"distance_Å": 0.7, "all_electrons_eV": 167.6, "VASP_eV": {"O and Ge at 400 eV": 133.3, "O and Ge_d at 400 eV": 198.7, "O_h_GW and Ge_sv_GW at 900 eV": 259.0}, "error_in_%": {"O and Ge at 400 eV": -20.5, "O and Ge_d at 400 eV": 18.6, "O_h_GW and Ge_sv_GW at 900 eV": 54.5}}, {"distance_Å": 0.8, "all_electrons_eV": 100.5, "VASP_eV": {"O and Ge at 400 eV": 81.27, "O and Ge_d at 400 eV": 110.5, "O_h_GW and Ge_sv_GW at 900 eV": 138.4}, "error_in_%": {"O and Ge at 400 eV": -19.2, "O and Ge_d at 400 eV": 9.9, "O_h_GW and Ge_sv_GW at 900 eV": 37.6}}, {"distance_Å": 0.9, "all_electrons_eV": 56.83, "VASP_eV": {"O and Ge at 400 eV": 47.23, "O and Ge_d at 400 eV": 57.49, "O_h_GW and Ge_sv_GW at 900 eV": 71.45}, "error_in_%": {"O and Ge at 400 eV": -16.9, "O and Ge_d at 400 eV": 1.2, "O_h_GW and Ge_sv_GW at 900 eV": 25.7}}, {"distance_Å": 1.0, "all_electrons_eV": 28.96, "VASP_eV": {"O and Ge at 400 eV": 25.25, "O and Ge_d at 400 eV": 26.7, "O_h_GW and Ge_sv_GW at 900 eV": 34.18}, "error_in_%": {"O and Ge at 400 eV": -12.8, "O and Ge_d at 400 eV": -7.8, "O_h_GW and Ge_sv_GW at 900 eV": 18.0}}, {"distance_Å": 1.1, "all_electrons_eV": 11.92, "VASP_eV": {"O and Ge at 400 eV": 11.13, "O and Ge_d at 400 eV": 9.682, "O_h_GW and Ge_sv_GW at 900 eV": 13.53}, "error_in_%": {"O and Ge at 400 eV": -6.6, "O and Ge_d at 400 eV": -18.8, "O_h_GW and Ge_sv_GW at 900 eV": 13.5}}, {"distance_Å": 1.2, "all_electrons_eV": 1.866, "VASP_eV": {"O and Ge at 400 eV": 2.192, "O and Ge_d at 400 eV": 0.568, "O_h_GW and Ge_sv_GW at 900 eV": 2.306}}, {"distance_Å": 1.3, "all_electrons_eV": -3.828, "VASP_eV": {"O and Ge at 400 eV": -3.249, "O and Ge_d at 400 eV": -4.311, "O_h_GW and Ge_sv_GW at 900 eV": -3.683}}, {"distance_Å": 1.4, "all_electrons_eV": -6.853, "VASP_eV": {"O and Ge at 400 eV": -6.357, "O and Ge_d at 400 eV": -6.922, "O_h_GW and Ge_sv_GW at 900 eV": -6.775}}, {"distance_Å": 1.5, "all_electrons_eV": -8.262, "VASP_eV": {"O and Ge at 400 eV": -7.936, "O and Ge_d at 400 eV": -8.207, "O_h_GW and Ge_sv_GW at 900 eV": -8.211}}, {"distance_Å": 1.6, "all_electrons_eV": -8.707, "VASP_eV": {"O and Ge at 400 eV": -8.53, "O and Ge_d at 400 eV": -8.643, "O_h_GW and Ge_sv_GW at 900 eV": -8.675}}, {"distance_Å": 1.8, "all_electrons_eV": -8.154, "VASP_eV": {"O and Ge at 400 eV": -8.12, "O and Ge_d at 400 eV": -8.122, "O_h_GW and Ge_sv_GW at 900 eV": -8.15}}, {"distance_Å": 2.0, "all_electrons_eV": -6.883, "VASP_eV": {"O and Ge at 400 eV": -6.875, "O and Ge_d at 400 eV": -6.873, "O_h_GW and Ge_sv_GW at 900 eV": -6.893}}]}, "run_times": ["a free atom's levels in PySCF, in r²SCAN and then Hartree–Fock, to choose its frozen core, 2 runs (1 atoms): 2 to 3 s each on 16 vCPUs (AMD EPYC).", "all-electron runs of a free atom in PySCF: a search of its configurations in r²SCAN, and then LDA, PBE0, ωB97M-V, Hartree–Fock, MP2 and CCSD(T), 2 runs (1 atoms): 5 to 30 s each on 16 vCPUs (AMD EPYC).", "all-electron runs of the pair at each distance in PySCF: a search of its configurations in r²SCAN, and then LDA, PBE0, ωB97M-V, Hartree–Fock, MP2 and CCSD(T) (2 atoms): 2,244 s on 16 vCPUs (AMD EPYC).", "a search of the pair's configurations, in all-electron Hartree–Fock in PySCF (2 atoms): 42 s on 16 vCPUs (Intel Xeon).", "a wider search of the pair's configurations, in all-electron r²SCAN in PySCF (2 atoms): 195 s on 16 vCPUs (AMD EPYC).", "all-electron r²SCAN single points without spin in PySCF, of the pair and its atoms (2 atoms): 32 s on 16 vCPUs (AMD EPYC)."]}